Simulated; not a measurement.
{"reaction": "[Hg(CH₃N₅)(OH)(H₂O)₂]⁺ + CH₂N₅⁻ ⇌ [Hg(CH₂N₅)₂(H₂O)₃]", "what": "Binding of CH₂N₅⁻, to give Hg(II) with 2 × 5-aminotetrazolate, at a net charge of 0", "ligand": {"name": "5-aminotetrazolate", "as_a_neutral_molecule": "CH₃N₅", "SMILES_without_its_movable_protons,_and_with_its_donors_numbered": "Nc1[n-:1][n:2][n:3][n:4]1"}, "about": "An equilibrium in water at 25 °C and infinite dilution, of the sort that decides what wet etches, cleans and polishes dissolve and keep in solution. A complex here has one central atom, and is given in its lowest form found, with whatever number of bound waters that has. Ions and ligands are crossed to fill series, so many of these species would really precipitate, polymerise or react further, or form too slowly to be seen, and none of that is considered.", "series": ["Binding of CH₂N₅⁻, to give M(II) with 2 × 5-aminotetrazolate, at a net charge of 0", "Binding of L, with a charge of −1, to give Hg(II) with 2 × L, at a net charge of 0", "Binding of CH₂N₅⁻, to give Hg(II) with n × 5-aminotetrazolate, at a net charge of +2 − n"], "method": {"solvent": "There are two models of the water, both inside a continuum. The fuller one gives each solute 12 explicit outer waters, beyond any that are bound to its centre. The other has no outer waters. The continuum has no hydrogen bonds, and hydrates small or highly charged ions too weakly, so without outer waters a reaction that neutralises charge is often too favourable by many powers of ten.", "structures": "The learned potential OrbMol-v2, with a cheap continuum and corrections from DFT, searched the number of bound waters, the donors, the protons' places, the shape and the conformation. The lowest forms were then relaxed in B3LYP-D4 by PySCF, in C-PCM water with SMD's radii, with def2-SVP on H to F, def2-TZVP on heavier atoms (less the main groups' f functions), and diffuse functions on N, chalcogens and halogens. They were ranked by their free energy in ωB97M-V, the main method, less 8 kJ/mol for each bound water, which is our estimate of its gain from outer waters. The lowest was given outer waters, as were any close second and any likely form with one or two more bound waters, which may last only among outer ones. The lowest of those was then taken, by that method and the potential's vibrations, or by DFT's own where those were in doubt. It's used in every method. The model with no outer waters uses the form from which that cluster was begun, which needn't be its own lowest. Except under its clusters, a species is described below as it is with no outer waters.", "outer_waters": "The learned potential searched about 250 arrangements of the outer waters on that form, and B3LYP-D4 relaxed the whole of the likeliest cluster in which the solute keeps its protons and ligands. Its vibrations are from one-sided differences of DFT's forces, less the potential's estimate of their anharmonic error. A solute X has the chemical potential of X(H₂O)₁₂, less that of (H₂O)₁₂ at a twelfth of the liquid's concentration. One minimum so stands for the liquid's many arrangements. Bound waters may come off as it relaxes, which leaves more than 12 outer ones, and those further ones are subtracted at water's own chemical potential. The solute's conformation isn't searched again among the waters, so it may keep an inner hydrogen bond that they would really open. A free ligand, or an ion with only water's ligands, usually has the mean of two or three independent searches. Any CCSD(T) value with outer waters is ωB97M-V's, plus what CCSD(T) changes in the reaction without them, in which each proton is for this counted as H₃O⁺ less H₂O. There is none if a species has another form among the waters.", "free_energies": "All methods share the terms for nuclear motion: a rigid rotor with B3LYP-D4's unscaled harmonic vibrations, from differences of its forces, with Grimme's free-rotor entropy for modes under about 100 cm⁻¹. Small imaginary wavenumbers, which waters' nearly free turns often give, count as real. The terms include the spin's multiplicity and the symmetry number, which for a complex and its clusters is that of its donors on the nearest ideal polyhedron, halved if it's chiral and its ligand isn't. A linear complex has the whole molecule's, if that is larger. Other forms, conformers and orbital degeneracy aren't counted. Solutes are at 1 mol/L, and water is the pure liquid.", "energies": "Final energies are single points by PySCF, in the def2-TZVPD basis with density fitting, in SMD's continuum of water at 25 °C, with SMD18's radii for Br and I and at least 2 Å for each metal. Elements past Kr have def2's scalar-relativistic core potentials, and there is no other relativity, no spin–orbit coupling and no counterpoise correction. The second continuum is C-PCM, with 1.2 times the van der Waals radii (1.32 Å for H, and at least 2.4 Å for metals) and no surface tensions. The values in a vacuum are on the same structures. There most ions with two or more negative charges don't bind their last electrons, which only the basis holds in. CCSD(T) is a composite estimate of its basis limit in a vacuum, with ωB97M-V's solvation energy added: Hartree–Fock in quadruple zeta, MP2's correlation extrapolated from triple and quadruple zeta (both by PySCF), and Psi4's DLPNO-CCSD(T) less its local MP2 in triple zeta, with its normal cut-offs, but for a tight one on pairs and looser ones on triples. The bases are jun-cc-pV(n+d)Z for H, B to F and Al to Cl, cc-pwCVnZ for the d block, and aug-cc-pwCVnZ less its highest diffuse shell for the heavier p block, with core potentials from Cu on. The d block's outer cores and the heavier p block's d shells are correlated, and other cores are frozen. On 14 small reactions of ours, the local approximation was 0.014 eV (0.6% of their mean size) from canonical CCSD(T) on average, and at most 0.04 eV (3%), and bound every complex a little too weakly.", "water": "With outer waters, a water molecule's chemical potential is the step from (H₂O)₁₂ to (H₂O)₁₃, by the means of about 16 searches of each. Without them, it's that of one molecule in the continuum, at 55.34 mol/L.", "properties": "Charges, spins and Wiberg's bond orders are of ωB97M-V's orbitals in SMD, in intrinsic atomic orbitals that are built on the free atoms' Hartree–Fock orbitals. The frontier levels are that calculation's too, where the lowest empty one is often a diffuse state, and the dipole is about the centre of mass.", "tests": "Of 464 species that were searched again with twice the starts, 13 came out over 14 kJ/mol lower with outer waters, which is 2.5 powers of ten in a constant, and 13 as much higher. The largest fall was 25 kJ/mol. Of 925 searches of outer waters on ions that had several, 1 ended over 25 kJ/mol above their middle one, or the lower of two. Such a stray is left out, but wouldn't be noticed in a complex with a ligand, which nearly always has only one. In 189 reactions with no outer waters, ωB97M-V/def2-QZVPPD was 2.9 kJ/mol from the main method on average (4.2% of their free energies' mean size). In 189 reactions with no outer waters, ωB97M-V by Psi4 was 0.9 kJ/mol from the main method on average (1.3% of their free energies' mean size).", "runs": "The runs below include those on rival forms, whose warnings needn't apply to the forms that are used."}, "results": [{"model": "with 12 outer waters", "equation": "[Hg(CH₃N₅)(OH)(H₂O)₂]⁺ + CH₂N₅⁻ ⇌ [Hg(CH₂N₅)₂(H₂O)₃]", "known_error": "Against 553 binding constants that were measured, or follow from measured constants, ωB97M-V's values with 12 outer waters were 2.5 powers of ten off on average (50% of their mean size), with a mean error of +1.8. The other methods' average misses were: PBE0-D3(BJ) 3.3, r²SCAN-D4 2.9, CCSD(T) 2.5 (on 131). Between like-charged cases that differ only in the ion or the ligand, the 2741 changes were off by 67% of their measured mean size, and 92% of the 1754 of a power of ten or more had the right sign. Within one oxidation state, the 2708 changes were off by 67% of their measured mean size, and 92% of the 1736 of a power of ten or more had the right sign. The check of ωB97M-V, whose marks were 2 powers of ten, 50% and 85%, was missed. For the 270 with a ligand that we class, like this one, as binding by one donor, the mean error was +0.3, with a standard deviation of 1.9. For the 47 with this case's charges, the mean error was +0.0, with a standard deviation of 2.1. For the 16 with this ion, the mean error was +0.4, with a standard deviation of 3.3. Too few have this ligand to give an error for those.", "scatter": "Independent searches of one solute's outer waters scatter by about 6 kJ/mol, which here is a standard deviation of about 1.5 in the value.", "log₁₀ K of binding": {"ωB97M-V": 9.8, "PBE0-D3(BJ)": 8.7, "r²SCAN-D4": 7.8}, "agreement": "The 3 methods agree in sign, and span 2.0, or 20% of ωB97M-V's value. They share the structures and the model of the water, whose errors aren't in that spread."}, {"model": "with no outer waters", "equation": "[Hg(CH₃N₅)(OH)(H₂O)₂]⁺ + CH₂N₅⁻ ⇌ [Hg(CH₂N₅)₂(H₂O)₂] + H₂O", "known_error": "Against 553 binding constants that were measured, or follow from measured constants, ωB97M-V's values with no outer waters were 9.3 powers of ten off on average (185% of their mean size), with a mean error of +9.3. The other methods' average misses were: PBE0-D3(BJ) 10.0, r²SCAN-D4 10.1, LC-ωPBE-D3(BJ) 10.4, CCSD(T) 9.1 (on 188). Between like-charged cases that differ only in the ion or the ligand, the 2741 changes were off by 121% of their measured mean size, and 93% of the 1754 of a power of ten or more had the right sign. Within one oxidation state, the 2708 changes were off by 120% of their measured mean size, and 93% of the 1736 of a power of ten or more had the right sign. The check of ωB97M-V, whose marks were 2 powers of ten, 50% and 85%, was missed. For the 270 with a ligand that we class, like this one, as binding by one donor, the mean error was +6.9, with a standard deviation of 5.1. For the 47 with this case's charges, the mean error was +7.4, with a standard deviation of 4.2. For the 16 with this ion, the mean error was +5.6, with a standard deviation of 5.1. Too few have this ligand to give an error for those.", "log₁₀ K of binding": {"ωB97M-V": 10.0, "PBE0-D3(BJ)": 10.2, "r²SCAN-D4": 9.6, "LC-ωPBE-D3(BJ)": 10.0, "CCSD(T)": 10.3}, "agreement": "The 5 methods agree in sign, and span 0.7, or 7% of ωB97M-V's value. They share the structures and the model of the water, whose errors aren't in that spread.", "in_another_continuum": {"ωB97M-V in C-PCM": 9.5}}], "free_energy's_parts_kJ_per_mol": {"ωB97M-V energy in a vacuum": -521.8, "ωB97M-V SMD solvation": 430.1, "B3LYP-D4 nuclear motion, with spin and symmetry": 34.8, "total with no outer waters": -56.8, "ωB97M-V change to the model with outer waters": 0.8, "total with 12 outer waters": -56.1}, "species": [{"species": "[Hg(CH₃N₅)(OH)(H₂O)₂]⁺", "spin": "singlet", "coordination_number": 4, "shape": "distorted seesaw", "opposite_each_other": ["OH and ring N (like atom 1) of CH₃N₅"], "bonds_to_the_centre": [{"donor": "ring N (like atom 1) of CH₃N₅", "B3LYP-D4_lengths_Å": [2.076], "ωB97M-V_bond_orders": [0.35]}, {"donor": "OH", "B3LYP-D4_lengths_Å": [2.005], "ωB97M-V_bond_orders": [0.48]}, {"donor": "H₂O", "B3LYP-D4_lengths_Å": [2.748, 2.791], "ωB97M-V_bond_orders": ["under 0.03", "under 0.03"]}], "ωB97M-V_charges_e": {"Hg": 1.37, "CH₃N₅": 0.2, "OH": -0.65, "H₂O, on average": 0.04}, "the_ligands'_movable_protons_are_on": {"ring N (like atom 1)": 1}, "most_positive_proton": {"on": "O", "ωB97M-V_charge_e": 0.427, "B3LYP-D4_bond_length_Å": 0.97}, "ωB97M-V_levels_eV": {"highest filled": -9.902, "lowest empty": 0.341}, "ωB97M-V_dipole_D": 16.53, "ωB97M-V_SMD_solvation_energy_kJ_per_mol": -343.8, "CCSD_T1_diagnostic": 0.0147, "B3LYP-D4_zero_point_energy_kJ_per_mol": 325.9, "symmetry_number": 1, "searched": {"relaxations by the learned potential": 220, "constitutions ranked by DFT": 32, "forms that DFT began to relax": 9}, "other_forms": [{"form": "[Hg(CH₃N₅)(OH)(H₂O)]⁺", "spin": "singlet", "shape": "T-shaped", "donors": {"ring N (like atom 1) of CH₃N₅": 1, "H₂O": 1, "OH": 1}, "the_ligands'_movable_protons_are_on": {"ring N (like atom 1)": 1}, "free_energy_above_it_with_no_outer_waters_kJ_per_mol": {"ωB97M-V": -5.4, "PBE0-D3(BJ)": -8.1, "r²SCAN-D4": -4.3, "LC-ωPBE-D3(BJ)": -8.4}}, {"form": "[Hg(CH₃N₅)(OH)]⁺", "spin": "singlet", "shape": "linear", "donors": {"ring N (like atom 1) of CH₃N₅": 1, "OH": 1}, "the_ligands'_movable_protons_are_on": {"ring N (like atom 1)": 1}, "free_energy_above_it_with_no_outer_waters_kJ_per_mol": {"ωB97M-V": -6.5, "PBE0-D3(BJ)": -9.2, "r²SCAN-D4": -2.7, "LC-ωPBE-D3(BJ)": -13.3}}], "its_clusters_with_outer_waters": [{"hydrogen_bonds_given_to_the_outer_waters": 6, "hydrogen_bonds_taken_from_them": 3, "ωB97M-V_charge_on_them_e": 0.2, "B3LYP-D4_bonds_to_the_centre_Å": {"ring N (like atom 1) of CH₃N₅": [2.091], "OH": [2.039], "H₂O": [2.7, 2.784]}, "ωB97M-V_chemical_potential_less_that_with_no_outer_waters_kJ_per_mol": 1.9}]}, {"species": "CH₂N₅⁻", "spin": "singlet", "most_positive_proton": {"on": "N", "ωB97M-V_charge_e": 0.323, "B3LYP-D4_bond_length_Å": 1.018}, "ωB97M-V_most_negative_donor's_charge_e": -0.46, "ωB97M-V_levels_eV": {"highest filled": -8.246, "lowest empty": 1.527}, "ωB97M-V_dipole_D": 6.86, "ωB97M-V_SMD_solvation_energy_kJ_per_mol": -283.6, "CCSD_T1_diagnostic": 0.0136, "B3LYP-D4_zero_point_energy_kJ_per_mol": 131.9, "symmetry_number": 1, "searched": {"relaxations by the learned potential": 176, "constitutions ranked by DFT": 1, "forms that DFT began to relax": 3}, "its_clusters_with_outer_waters": [{"hydrogen_bonds_given_to_the_outer_waters": 1, "hydrogen_bonds_taken_from_them": 5, "ωB97M-V_charge_on_them_e": -0.41, "ωB97M-V_chemical_potential_less_that_with_no_outer_waters_kJ_per_mol": 4.0}, {"hydrogen_bonds_given_to_the_outer_waters": 1, "hydrogen_bonds_taken_from_them": 6, "ωB97M-V_charge_on_them_e": -0.39, "ωB97M-V_chemical_potential_less_that_with_no_outer_waters_kJ_per_mol": 0.6}, {"hydrogen_bonds_given_to_the_outer_waters": 2, "hydrogen_bonds_taken_from_them": 6, "ωB97M-V_charge_on_them_e": -0.38, "ωB97M-V_chemical_potential_less_that_with_no_outer_waters_kJ_per_mol": 3.7}]}, {"species": "[Hg(CH₂N₅)₂(H₂O)₂]", "spin": "singlet", "coordination_number": 4, "shape": "distorted seesaw", "opposite_each_other": ["ring N (like atom 1) of CH₂N₅ and ring N (like atom 1) of CH₂N₅"], "bonds_to_the_centre": [{"donor": "ring N (like atom 1) of CH₂N₅", "B3LYP-D4_lengths_Å": [2.045, 2.049], "ωB97M-V_bond_orders": [0.41, 0.4]}, {"donor": "H₂O", "B3LYP-D4_lengths_Å": [2.73, 2.784], "ωB97M-V_bond_orders": ["under 0.03", "under 0.03"]}], "ωB97M-V_charges_e": {"Hg": 1.36, "CH₂N₅, on average": -0.68, "H₂O, on average": -0.0}, "most_positive_proton": {"on": "O", "ωB97M-V_charge_e": 0.418, "B3LYP-D4_bond_length_Å": 0.97}, "ωB97M-V_levels_eV": {"highest filled": -9.081, "lowest empty": 0.645}, "ωB97M-V_dipole_D": 3.93, "ωB97M-V_SMD_solvation_energy_kJ_per_mol": -166.4, "CCSD_T1_diagnostic": 0.0144, "B3LYP-D4_zero_point_energy_kJ_per_mol": 403.7, "symmetry_number": 2, "searched": {"relaxations by the learned potential": 308, "constitutions ranked by DFT": 32, "forms that DFT began to relax": 9}, "other_forms": [{"form": "[Hg(CH₂N₅)₂(H₂O)]", "spin": "singlet", "shape": "T-shaped", "donors": {"ring N (like atom 1) of CH₂N₅": 2, "H₂O": 1}, "free_energy_above_it_with_no_outer_waters_kJ_per_mol": {"ωB97M-V": -3.0, "PBE0-D3(BJ)": -3.5, "r²SCAN-D4": 0.0, "LC-ωPBE-D3(BJ)": -6.2}}, {"form": "[Hg(CH₂N₅)₂]", "spin": "singlet", "shape": "linear", "donors": {"ring N (like atom 1) of CH₂N₅": 2}, "free_energy_above_it_with_no_outer_waters_kJ_per_mol": {"ωB97M-V": -6.0, "PBE0-D3(BJ)": -9.9, "r²SCAN-D4": -2.7, "LC-ωPBE-D3(BJ)": -13.9}}], "B3LYP-D4_harmonic_wavenumbers_cm⁻¹": "12i 27 36 40 48 72 112 128 133 137 156 178 181 198 224 287 289 300 304 313 343 371 400 421 455 467 514 606 656 675 678 751 752 765 767 1029 1036 1078 1103 1115 1126 1169 1176 1185 1195 1358 1369 1472 1478 1556 1566 1582 1590 1634 1637 3486 3549 3555 3626 3666 3724 3812 3823", "B3LYP-D4_atoms_Å": "Hg 0.000 0.000 0.000; N 0.089 2.570 -2.501; C -1.104 2.069 -2.095; N -1.273 1.094 -1.175; N -2.610 0.847 -1.106; N -3.195 1.633 -1.939; N -2.303 2.413 -2.579; H 0.060 3.450 -3.008; H 0.886 2.451 -1.881; N -0.054 -2.969 1.772; C 1.082 -2.219 1.848; N 1.273 -1.035 1.222; N 2.546 -0.642 1.493; N 3.077 -1.551 2.233; N 2.206 -2.552 2.484; H -0.108 -3.733 2.442; H -0.930 -2.457 1.649; O -0.402 -2.339 -1.349; O -2.361 -0.953 1.126; H -1.333 -2.348 -1.623; H -0.358 -2.983 -0.621; H -2.802 -0.427 0.424; H -2.543 -0.472 1.947", "forms_compared_with_outer_waters": {"about": "Each is from its own search, and as DFT left it. Their free energies are by ωB97M-V and the learned potential's vibrations, and are unsure by about 10 kJ/mol. ", "forms": [{"form": "[Hg(CH₂N₅)₂(H₂O)₃]", "spin": "singlet", "shape": "square pyramidal", "donors": {"ring N (like atom 1) of CH₂N₅": 2, "H₂O": 3}, "free_energy_kJ_per_mol": 0}, {"form": "[Hg(CH₂N₅)₂(H₂O)₂]", "spin": "singlet", "shape": "seesaw", "donors": {"ring N (like atom 1) of CH₂N₅": 2, "H₂O": 2}, "free_energy_kJ_per_mol": 1}, {"form": "[Hg(CH₂N₅)₂(H₂O)]", "spin": "singlet", "shape": "T-shaped", "donors": {"ring N (like atom 1) of CH₂N₅": 2, "H₂O": 1}, "free_energy_kJ_per_mol": 21}]}, "its_clusters_with_outer_waters": [{"its_form_in_this_cluster": {"form": "[Hg(CH₂N₅)₂(H₂O)₃]", "spin": "singlet", "shape": "square pyramidal", "donors": {"ring N (like atom 1) of CH₂N₅": 2, "H₂O": 3}}, "hydrogen_bonds_given_to_the_outer_waters": 4, "hydrogen_bonds_taken_from_them": 8, "ωB97M-V_charge_on_them_e": -0.18, "B3LYP-D4_bonds_to_the_centre_Å": {"ring N (like atom 1) of CH₂N₅": [2.073, 2.076], "H₂O": [2.655, 2.727, 2.777]}, "ωB97M-V_chemical_potential_less_that_with_no_outer_waters_kJ_per_mol": -3.6}], "the_first_cluster's_B3LYP-D4_atoms_Å": "Hg 0.000 0.000 0.000; N 1.363 1.621 -2.866; C 0.034 1.783 -2.599; N -0.615 1.236 -1.551; N -1.913 1.583 -1.672; N -2.037 2.292 -2.738; N -0.852 2.441 -3.353; H 1.748 2.315 -3.504; H 1.946 1.449 -2.035; N -0.281 -3.229 1.431; C 0.269 -2.245 2.169; N 0.441 -0.964 1.781; N 1.062 -0.326 2.808; N 1.254 -1.170 3.753; N 0.785 -2.389 3.402; H -0.528 -4.081 1.925; H -0.889 -2.956 0.655; O 1.084 -1.978 -1.401; O -1.986 -1.809 -0.467; H 1.209 -1.708 -2.348; H 0.463 -2.721 -1.413; H -2.334 -1.673 -1.360; H -2.669 -1.448 0.158; O 2.604 0.910 -0.318; H 2.993 0.032 -0.095; H 2.583 1.414 0.528; O -3.514 1.856 0.695; H -4.417 1.938 0.301; H -2.941 1.761 -0.097; O 3.422 -1.717 0.052; H 2.601 -1.976 -0.423; H 3.409 -2.217 0.897; O -1.325 -3.391 4.964; H -0.474 -3.180 4.511; H -1.569 -4.271 4.640; O -5.935 1.834 -0.653; H -6.016 0.856 -0.588; H -5.578 2.022 -1.551; O 1.446 -1.057 -3.929; H 1.503 -0.102 -3.693; H 2.318 -1.279 -4.290; O -2.769 -1.274 3.898; H -2.308 -2.071 4.254; H -3.447 -1.062 4.557; O 3.502 -3.227 2.441; H 2.643 -3.205 2.903; H 3.647 -4.162 2.232; O 2.246 2.149 2.146; H 1.837 1.330 2.517; H 3.042 2.298 2.679; O -3.682 -0.783 1.344; H -3.372 -1.000 2.255; H -3.573 0.196 1.227; O -0.409 3.957 -5.673; H -0.580 3.402 -4.871; H -0.552 3.357 -6.420; O -4.838 2.526 -3.148; H -3.853 2.558 -3.090; H -5.105 3.428 -3.381; O -6.038 -0.915 -0.095; H -5.227 -0.981 0.463; H -5.883 -1.521 -0.835"}], "run_times": ["a search by a learned potential (OrbMol-v2, with a cheap continuum), with single points and forces by B3LYP-D4 in C-PCM water in PySCF, 2 runs (24 to 29 atoms): 399 to 899 s each on 16 vCPUs (AMD EPYC, Intel Xeon).", "relaxation of the likeliest forms by B3LYP-D4 in C-PCM water, in PySCF (24 atoms): 850 s on 8 vCPUs (Intel Xeon).", "a search by a learned potential (OrbMol-v2, with a cheap continuum), with single points by B3LYP-D4 in C-PCM water in PySCF, 2 runs (3 to 8 atoms): 18 to 96 s each on 8 vCPUs (AMD EPYC).", "relaxation of the likeliest forms by B3LYP-D4 in C-PCM water, in PySCF, 2 runs (3 to 8 atoms): 17 to 67 s each on 4 vCPUs (AMD EPYC).", "vibrations by B3LYP-D4 in C-PCM water, in PySCF, 2 runs (3 to 8 atoms): 5 to 66 s each on 4 vCPUs (AMD EPYC).", "def2-TZVPD single points in PySCF, in four functionals in SMD water, and in ωB97M-V also in C-PCM and a vacuum, 9 runs (3 to 20 atoms): 11 to 878 s each on 4 vCPUs (AMD EPYC, Intel Xeon).", "vibrations by B3LYP-D4 in C-PCM water, in PySCF, 6 runs (12 to 23 atoms): 198 to 1,038 s each on 16 vCPUs (AMD EPYC, Intel Xeon).", "a search for forms with more bound waters by a learned potential (OrbMol-v2, with a cheap continuum), with single points by B3LYP-D4 in C-PCM water in PySCF, 2 runs (24 to 29 atoms): 151 to 612 s each on 8 vCPUs (AMD EPYC).", "a search of outer waters by a learned potential (OrbMol-v2, with a cheap continuum), 9 runs (44 to 62 atoms): 732 to 1,504 s each on 32 vCPUs (AMD EPYC, Intel Xeon).", "relaxation with outer waters by B3LYP-D4 in C-PCM water, in PySCF, 7 runs (44 to 57 atoms): 413 to 1,632 s each on 16 vCPUs (AMD EPYC, Intel Xeon).", "def2-TZVPD single points in PySCF, in three functionals in SMD water, 5 runs (53 to 62 atoms): 619 to 1,701 s each on 32 vCPUs (AMD EPYC).", "def2-TZVPD single points in PySCF, in three functionals in SMD water, 4 runs (44 to 51 atoms): 691 to 982 s each on 16 vCPUs (AMD EPYC, Intel Xeon).", "vibrations with outer waters by B3LYP-D4 in C-PCM water, in PySCF, 10 runs (44 to 62 atoms): 1,327 to 6,115 s each on 32 vCPUs (AMD EPYC, Intel Xeon).", "relaxation of the likeliest forms by B3LYP-D4 in C-PCM water, in PySCF (29 atoms): 1,010 s on 16 vCPUs (Intel Xeon).", "def2-TZVPD single points in PySCF, in four functionals in SMD water, and in ωB97M-V also in C-PCM and a vacuum (23 atoms): 755 s on 8 vCPUs (AMD EPYC).", "relaxation with outer waters by B3LYP-D4 in C-PCM water, in PySCF, 2 runs (59 to 62 atoms): 1,560 to 3,020 s each on 32 vCPUs (AMD EPYC)."]}